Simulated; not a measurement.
{"formula": "ScVSi", "space_group": "P4/nmm", "property": "magnetic ground state among collinear orders", "method": {"name": "r²SCAN", "program": "dft", "known_error": "On metals with no moment on V to Ni or in an f shell in our tests, it told rightly whether a magnet has a net moment or is an antiferromagnet in 4 of 7, gave moments to 7 of 18 that have no magnetic order, and made weak magnets' moments several times too large. Its competing phases and elements may have used one too. Put on one zero, their energies agreed within 0.13 meV per atom in nine of ten, but about one magnetic run in fifty ended in another state."}, "notes": ["The moments are spins alone, and a site's is that within a sphere whose radius is about 0.4 of its atom's shortest bond.", "The polarisation is averaged over about 0.1 eV.", "Moments that are too large can reverse the polarisation's sign, as they do in iron.", "In our tests r²SCAN made most magnetic metals' net moments too large, a few by over half. A weak moment can be several times too large, and even a large one may not be real."], "caution": "Some of these results are doubtful; see the notes after them.", "values": {"magnetic_order": "ferromagnetic", "kind_of_order_is_decided_in_this_method": false, "net_moment_μB_per_formula_unit": 0.59, "magnetisation_T": 0.14, "site_moments_μB": {"Sc": 0.22, "V": 0.11}, "spin_polarisation_at_fermi_level_percent": 27, "list_of_orders": [{"order": "parallel spins", "energy_meV_per_magnetic_atom": 0}, {"order": "spins opposed in all of the Sc–Sc pairs at 5.68 Å", "energy_meV_per_magnetic_atom": 2.6}, {"order": "no moments", "energy_meV_per_magnetic_atom": 24}]}, "structure": {"origin_choice": 2, "cell": {"a": 3.722, "c": 7.175}, "sites": [["Sc", "2c", 0.25, 0.25, 0.3506], ["V", "2a", 0.75, 0.25, 0], ["Si", "2c", 0.25, 0.25, 0.7588]], "relaxed_in": "r²SCAN", "starting_structure": "a calculated one from the Alexandria database"}, "ground_state": {"method": "r²SCAN", "program": "dft", "energy_above_hull_meV_per_atom": 2}, "notes_on_the_results": {"notes": ["By their coarse meshes of k-points, the list's energies can be several meV off.", "The magnetic order is undecided, since the lowest states are too close to rank with confidence. One of them has opposed spins and no net moment, and the values are for another. DFT often gives a metal weak moments that the real one lacks, so this one's may not be real.", "This is the lowest state found from nine collinear starts. The list's distances and energies, per Sc or V atom, are from rougher runs with fewer k-points, on the structure relaxed from parallel spins. With the full k-points, and relaxed only where that promised a gain, the best other state lies 2.8 meV per Sc or V atom higher."]}}